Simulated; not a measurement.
{"formula": "KScPuBr6", "space_group": "P-31c", "property": "orbital make-up of the electronic states", "method": {"name": "r²SCAN+U (U = 1 eV on Pu), with Löwdin's projections of the states", "program": "dft", "known_error": "We haven't tested it with a U on an f shell, and without a U another choice of orbitals often changes a share by 10 to 60% of itself, and typically moves a centre by 0.1 eV, or by 0.3 for an early metal's d and 0.7 for a metal's p."}, "notes": ["The DFT code projects the states on free atoms' orbitals, made orthogonal by Löwdin's method, and our own script averages over energy, so counts and shares are approximate.", "A shell's centre is the mean energy of the middle 80% of its filled states, over all its element's atoms, and its marks are the means around their 10% and 90% points. Its count includes its share of the bonds, so a formally empty shell has one too.", "Energies are from the valence-band top, and states are counted down to −12 eV, or −17 for K 3p, Sc 3d, Pu 6d and Br 4p. A shell may have gaps between its marks, so its centre is a mean and needn't be a level. Weight in a distant band can pull a mark far out, and the centre too.", "The U lowers the filled states of the shell that it acts on and raises the empty ones, so these figures depend on its size.", "In reality the 5f states of Pu are much changed by spin–orbit coupling and by correlation, which are left out, so their figures are only a rough guide.", "The shares of the highest filled and the lowest empty state are means over any states that are degenerate with them. Those within 0.3 eV can differ, since a flatter band nearby can outweigh that state.", "The rest of the states lies in shells that aren't named, such as most elements' outer s, or in no orbital, as between the atoms. Most metals' empty p shells aren't projected on, so their neighbours' counts and shares take in part of that weight.", "The d shells of Sc and Pu are wide enough to take in part of the neighbours' states, so their weight in the filled states can be too high.", "These states are calculated without spin–orbit coupling, which would split Br 4p.", "The remaining notes are on the crystal's structure and ground state.", "r²SCAN+U can choose the wrong magnetic order, or give one to a crystal that really has none."], "caution": "The crystal's structure or ground state is in some doubt; see the notes after the results.", "values": {"filled_shells": {"K 3p": {"electrons_per_atom": 6.0, "centre_eV": -15.47, "lower_mark_eV": -15.5, "upper_mark_eV": -15.4}, "Sc 3d": {"electrons_per_atom": 1.6, "centre_eV": null, "lower_mark_eV": null, "upper_mark_eV": -0.5}, "Pu 6d": {"electrons_per_atom": 1.4, "centre_eV": null, "lower_mark_eV": null, "upper_mark_eV": -4.2}, "Pu 5f": {"electrons_per_atom": 5.8, "centre_eV": -0.77, "lower_mark_eV": -1.6, "upper_mark_eV": -0.2}, "Br 4p": {"electrons_per_atom": 5.4, "centre_eV": -4.76, "lower_mark_eV": -5.7, "upper_mark_eV": -3.9}}, "shares_within_0.3_eV_of_the_valence_band_top_percent": {"Pu 5f": 75, "Sc 3d": 20, "Br 4p": 3, "Pu 6d": 1, "the rest": 1}, "shares_within_0.3_eV_of_the_conduction_band_bottom_percent": {"Sc 3d": 79, "Pu 5f": 8, "Br 4p": 8, "Pu 6d": 2, "the rest": 3}, "shares_of_the_highest_filled_state_percent": {"Pu 5f": 85, "Sc 3d": 8, "Br 4p": 5, "Pu 6d": 1, "the rest": 1}, "shares_of_the_lowest_empty_state_percent": {"Sc 3d": 73, "Pu 5f": 14, "Br 4p": 7, "Pu 6d": 3, "the rest": 4}, "other_spins_edge_below_the_valence_band_top_eV": 3.75, "other_spins_edge_above_the_conduction_band_bottom_eV": 0.29, "top_and_bottom_have_opposite_spins": false}, "structure": {"cell": {"a": 7.359, "c": 13.97}, "sites": [["K", "2b", 0, 0, 0], ["Sc", "2c", "1/3", "2/3", 0.25], ["Pu", "2d", "2/3", "1/3", 0.25], ["Br", "12i", 0.0308, 0.3779, 0.1371]], "relaxed_in": "r²SCAN+U (U = 1 eV on Pu)", "starting_structure": "a calculated one from the Alexandria database"}, "ground_state": {"method": "r²SCAN+U", "program": "dft", "energy_above_hull_meV_per_atom": 9, "magnetic_order": "ferromagnetic", "kind_of_order_is_decided_in_this_method": false}, "notes_on_the_results": {"notes": ["Part of Sc 3d lies far down, among the s bands, which pull its lower mark down to −10.0 eV, and can pull its centre too, which comes out at −4.75 eV, so neither is given as a value.", "Part of Pu 6d lies far down, among the s bands, which pull its lower mark down to −16.9 eV, and can pull its centre too, which comes out at −6.95 eV, so neither is given as a value.", "The highest energy at which K 3p holds most of the states is −15.41 eV, and the next band begins 9.10 eV above that.", "The remaining notes are on the crystal's structure and ground state.", "The ground state's moments on plutonium are the spins alone, without the orbital moments that spin–orbit coupling brings. The real moments on plutonium, and their order, may be quite different, or they may vanish.", "The magnetic order is undecided, since the lowest states are too close to rank with confidence.", "An order of the f orbitals strains the crystal by up to 0.8% and shifts atoms by up to 0.04 Å, which is averaged out in the structure that is given.", "The electrons with a U may settle in several states, and this is the lowest that a search found in this cell."]}, "run_times": {"this_property": ["r²SCAN+U single point with density of states (18 atoms, 75 k-points, 324-point k-mesh for the density of states, spin-polarised): 4.1 min on 16 vCPUs (Intel Xeon)."]}}